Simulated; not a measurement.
{"formula": "RbClO3", "space_group": "R3m", "property": "the optical frequencies, with the atoms that move in each", "method": {"name": "lattice dynamics at Γ, starting from the crystal as relaxed in PBE0", "program": "our DFT code", "run_in": "PBE0", "as_run": ["Our DFT code calculated the vibrations at Γ by perturbation theory in PBE0, for the relaxed crystal."], "in_general": "The harmonic frequencies at the zone centre of the primitive cell are calculated in the ground state's own method and magnetic order, for a metal or an insulator. They leave out the longitudinal shift, anharmonicity and the rest of the zone, so they can't show that a crystal is stable. Against 15 or more crystals' measurements, r²SCAN's and HSE06's highest frequency was typically 2 or 3% off, more if soft. Our DFT code gives the force constants, or VASP the forces on displaced atoms, from which our own scripts take them. The scripts impose the crystal's symmetry and the acoustic sum rule, and find the modes."}, "notes": ["Our DFT code calculated the vibrations at Γ by perturbation theory in PBE0, for the relaxed crystal."], "structure": {"cell": {"a": 6.03, "c": 9.049}, "sites": [["Rb", "3a", 0, 0, 0], ["Cl", "3a", 0, 0, 0.4871], ["O", "9b", 0.1314, 0.8686, 0.4256]], "relaxed_in": "PBE0", "starting_structure": "a measured one from the Crystallography Open Database"}, "values": {"lowest_optical_vibration_at_Γ_in_cm⁻¹": 73, "highest_vibration_at_Γ_without_the_longitudinal_shift_in_cm⁻¹": 1003}, "notes_on_the_results": {"notes": ["Optical vibrations at Γ in cm⁻¹, each with the element that has the largest share of its kinetic energy: 73 (49% Rb), 90 (×2, 49% Rb), 93 (100% O), 124 (×2, 95% O), 493 (×2, 87% O), 630 (68% O), 985 (74% O), 1003 (×2, 61% O). In a polar crystal these are the transverse frequencies.", "Each element's frequency in cm⁻¹, if one of its atoms moved in every primitive cell, all in step, with the other atoms held, as a root mean square over sites and directions: Rb 60, Cl 639 and O 547. The root mean square of all the frequencies at Γ, with the three acoustic ones as zero, is 512 cm⁻¹."]}, "run_times": {"this_calculation": ["Our DFT code, PBE0 DFPT Γ-point phonons with their ground state (5 atoms, 108 k-points): 2.9 min on 16 vCPUs (AMD EPYC)."]}}